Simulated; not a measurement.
{"material": "P-62m CaP(10-10) on Pnma CsPbBr₃(010)", "family": "junctions of semiconductors and insulators", "design": {"substrate": "CsPbBr3", "film": "CaP", "fit": 1}, "method": "One abrupt interface between two stoichiometric slabs in vacuum, at 0 K, with the film strained to the substrate. Indices are on the axes of each space group's standard setting. Each crystal was relaxed beforehand in r²SCAN+rVV10 in VASP. The learned potential PET-MAD ranked its faces and endings, and with D3 chose the arrangement, and but for magnetic metals and some other magnets set the film's thinning and inner displacements and each slab's far face, which DFT holds as they are. r²SCAN+rVV10 in our DFT code (PAW, 480 eV, dipole correction) relaxed up to 6 Å on each side of the interface, and the same atoms of each slab alone, for up to three pairs of endings. The values are those of the pair with the highest work of separation less the cost of its two cuts, which is the potential's less what the bare slabs gain in DFT. Band edges are those of the unstrained bulk crystals in HSE06, plus any spin–orbit shift, lined up by the atoms' potentials in each slab's middle, and followed to the interface along any field there. The spin–orbit shifts of CsPbBr₃ are HSE06's own, on that build. They're how far the whole zone's edges move, against the mean potential, when the coupling is turned on.", "check_against_measurements": {"summary": "The valence offsets were compared with published measurements on 103 pairs, whatever face was measured, and the conduction offsets on 40, many of them derived from measured gaps. They were 0.91 and 0.93 eV off (root mean square). Half of the valence offsets were within 0.38 eV, but 19 missed by over 1 eV, and the worst by 3.9 eV. Sorted afterwards, those with a face that is said to be made neutral by a partly filled plane, or with a warning of a field, did no better than predicting no change, and those with a gap of over 6 eV were about 1.2 eV off. The work and the dipole are unchecked. About a fifth of the library was added after this comparison: most of its magnets, ordered alloys and semimetals, every crystal of over 24 atoms, and those with Pr, Nd or a noble gas.", "properties": {"valence offset": {"bar": "missed, with a mean error in a change of 0.92 eV, against a bar of 0.35 and 1.76 for predicting no change", "least_change_taken_as_resolved": "0.95 eV"}, "conduction offset": {"bar": "missed, with a mean error in a change of 0.70 eV, against a bar of 0.35 and 1.42 for predicting no change", "least_change_taken_as_resolved": "0.95 eV"}}}, "warnings": ["Nothing tests how far the two crystals would react in time, or whether this interface could be grown. Other faces, endings or oxygen contents can give very different values."], "caution": "Some of these results are doubtful; see the notes after them.", "substrate": {"formula": "CsPbBr3", "space_group": "Pnma", "lattice_lengths_A": [8.429, 11.757, 7.938], "face": "(010)", "cells_in_the_ending": 1, "outer_planes_before_relaxing": "Br₂, Pb₂ at 0.4 Å, Br₂ at 0.8 Å", "on_the_relaxed_bare_face": "each element's outermost atom lies at a depth of 0.0 Å for Br, 0.2 Å for Pb and 3.1 Å for Cs", "hse06_gap_eV": 1.47, "r2scan_rvv10_gap_without_spin_orbit_coupling_eV": 2.33, "spin_orbit_coupling_included": true, "bare_ionisation_energy_eV": 5.86, "bare_electron_affinity_eV": 4.39}, "film": {"formula": "CaP", "space_group": "P-62m", "lattice_lengths_A": [7.626, 7.626, 5.704], "face": "(10-10)", "cells_in_the_ending": 1, "outer_planes_before_relaxing": "CaP₂, Ca at 0.3 Å, Ca₂P₂ at 2.4 Å", "on_the_relaxed_bare_face": "each element's outermost atom lies at a depth of 0.0 Å for Ca and 0.0 Å for P", "note": "The lattice lengths are the unstrained crystal's, and the bare levels the strained film's.", "hse06_gap_eV": 1.03, "r2scan_rvv10_gap_without_spin_orbit_coupling_eV": 0.59, "spin_orbit_coupling_included": false, "bare_ionisation_energy_eV": 3.34, "bare_electron_affinity_eV": 2.31}, "fit": "3 cells of CaP(10-10) on 2 of CsPbBr₃(010), with [1-210] along [001], in 133.8 Å² and 224 atoms; the film is strained by +4.1% and −1.5% in the plane and −0.9% along its normal", "values": {"valence_offset_eV": 0.5, "conduction_offset_eV": 0.05, "work_of_separation_J_per_m2": 1.28, "shortest_distance_across_A": 2.64, "interface_dipole_eV": -2.02, "alignment": "between types I and II, as the two conduction edges are nearly level"}, "standard_errors": {}, "definitions": {"valence_offset_eV": "The film's valence edge less the substrate's.", "conduction_offset_eV": "The film's conduction edge less the substrate's.", "work_of_separation_J_per_m2": "The energy to part the interface into two relaxed slabs, with the film still strained.", "shortest_distance_across_A": "The shortest distance between an atom of the substrate and one of the film.", "interface_dipole_eV": "How far joining raises the film's levels against the substrate's, from where a common vacuum level puts them."}, "search": ["the learned potential PET-MAD, with D3's dispersion, relaxed 32 placings of 2 pairs of endings, and has a work of separation of 1.29 J/m² for this one", "CsPbBr₃ ends, before relaxing and in one cell of its face, in Br₂, Pb₂ at 0.4 Å, Br₂ at 0.8 Å", "CaP ends, before relaxing and in one cell of its face, in CaP₂, Ca at 0.3 Å, Ca₂P₂ at 2.4 Å"], "other_endings": null, "bonding": "shortest distance across 2.64 Å (P–Pb, the film's atom first); contacts within 1.17 times their covalent radii and 0.7 Å of both atoms' shortest: P–Pb 3.0 per nm² at 2.64–2.81 Å, Ca–Br 9.0 per nm² at 2.80–3.32 Å", "structure": {"cell_A": [[7.938, 0.0, 0.0], [0.0, 16.858, 0.0], [0.0, 0.0, 60.48]], "symbols": "Cs Cs Br Br Br Br Pb Pb Br Br Cs Cs Br Br Br Br Pb Pb Br Br Cs Cs Br Br Br Br Pb Pb Br Br Cs Cs Br Br Br Br Pb Pb Br Br Cs Cs Br Br Br Br Pb Pb Br Br Cs Cs Br Br Br Br Pb Pb Br Br Cs Cs Br Br Br Br Pb Pb Br Br Cs Cs Br Br Br Br Pb Pb Br Br Ca P P Ca Ca Ca P P Ca P P Ca Ca P P Ca Ca Ca P P Ca P P Ca Ca P P Ca Ca Ca P P Ca P P Ca Ca P P Ca Ca Ca P P Ca P P Ca Ca P P Ca Ca Ca P P Ca P P Ca Ca P P Ca Ca Ca P P Ca P P Ca Ca P P Ca Ca Ca P P Ca P P Ca Ca P P Ca Ca Ca P P Ca P P Ca Ca P P Ca Ca Ca P P Ca P P Ca Ca P P Ca Ca Ca P P Ca P P Ca Ca P P Ca Ca Ca P P Ca P P Ca Ca P P Ca Ca Ca P P Ca P P Ca", "substrate_atoms": 80, "positions_from_the_learned_potential_A": [[4.01, 7.87, 6.98], [7.91, 3.66, 6.98], [3.62, 4.26, 6.7], [0.33, 0.03, 6.7], [5.49, 1.66, 9.3], [6.42, 5.88, 9.3], [3.96, 4.21, 9.62], [0.01, 16.85, 9.62], [2.47, 6.78, 10.09], [1.5, 2.57, 10.09], [3.79, 0.58, 12.65], [0.18, 4.8, 12.65], [4.48, 4.18, 12.65], [7.43, 8.4, 12.65], [1.51, 2.56, 15.18], [2.46, 6.78, 15.18], [0.0, 0.0, 15.59], [3.97, 4.21, 15.59], [6.43, 5.87, 16.0], [5.48, 1.65, 16.0], [4.15, 7.85, 18.53], [7.76, 3.63, 18.53], [3.46, 4.25, 18.53], [0.51, 0.03, 18.53], [5.48, 1.65, 21.06], [6.43, 5.87, 21.06], [3.97, 4.21, 21.47], [0.0, 0.0, 21.47], [2.46, 6.78, 21.88], [1.51, 2.56, 21.88], [3.88, 0.57, 24.19], [0.07, 5.04, 24.26], [4.59, 4.07, 24.31], [7.8, 8.69, 24.59], [1.51, 2.42, 26.12], [2.86, 6.41, 26.42], [0.3, 0.09, 27.27], [3.05, 3.76, 28.21], [6.66, 6.12, 28.14], [5.94, 2.18, 27.88], [4.01, 16.3, 6.98], [7.91, 12.09, 6.98], [3.62, 12.69, 6.7], [0.33, 8.46, 6.7], [5.49, 10.09, 9.3], [6.42, 14.31, 9.3], [3.96, 12.64, 9.62], [0.01, 8.42, 9.62], [2.47, 15.21, 10.09], [1.5, 11.0, 10.09], [3.79, 9.01, 12.65], [0.18, 13.23, 12.65], [4.48, 12.61, 12.65], [7.43, 16.83, 12.65], [1.51, 10.99, 15.18], [2.46, 15.2, 15.18], [0.0, 8.43, 15.59], [3.97, 12.64, 15.59], [6.43, 14.3, 16.0], [5.48, 10.08, 16.0], [4.15, 16.28, 18.53], [7.76, 12.06, 18.53], [3.46, 12.67, 18.53], [0.51, 8.46, 18.53], [5.48, 10.08, 21.06], [6.43, 14.3, 21.06], [3.97, 12.64, 21.47], [0.0, 8.43, 21.47], [2.46, 15.2, 21.88], [1.51, 10.99, 21.88], [4.23, 8.81, 24.17], [7.67, 12.98, 24.16], [4.18, 12.34, 24.49], [7.23, 16.6, 24.34], [6.87, 12.14, 28.15], [2.06, 14.97, 26.17], [1.87, 8.71, 27.55], [1.87, 12.35, 27.54], [5.3, 15.39, 28.17], [4.81, 9.31, 28.26], [3.59, 3.66, 53.78], [5.74, 5.37, 53.74], [5.74, 1.95, 53.75], [0.33, 0.86, 53.58], [4.23, 0.86, 51.59], [6.91, 3.67, 51.66], [1.79, 4.8, 51.75], [1.78, 2.54, 51.74], [0.53, 0.86, 49.62], [5.8, 5.33, 49.49], [5.78, 2.01, 49.49], [3.23, 3.67, 49.34], [7.19, 3.67, 47.44], [1.83, 5.33, 47.3], [1.81, 2.01, 47.3], [4.52, 0.86, 47.16], [0.29, 0.84, 45.12], [2.98, 3.67, 45.12], [5.75, 4.79, 45.12], [5.8, 2.54, 45.12], [4.52, 0.86, 43.09], [1.83, 5.33, 42.94], [1.81, 2.01, 42.94], [7.19, 3.67, 42.8], [3.22, 3.67, 40.9], [5.8, 5.33, 40.76], [5.78, 2.01, 40.76], [0.55, 0.86, 40.61], [4.26, 0.84, 38.58], [6.95, 3.67, 38.58], [1.78, 4.79, 38.58], [1.83, 2.54, 38.58], [0.55, 0.86, 36.54], [5.8, 5.33, 36.4], [5.78, 2.01, 36.4], [3.23, 3.67, 36.26], [7.18, 3.66, 34.35], [1.81, 5.33, 34.27], [1.82, 2.01, 34.25], [4.52, 0.86, 34.07], [0.25, 0.88, 32.09], [3.05, 3.68, 32.14], [5.76, 4.81, 31.99], [5.77, 2.54, 31.99], [4.49, 0.72, 29.89], [1.86, 5.41, 30.1], [1.82, 2.06, 30.05], [7.36, 3.81, 29.75], [3.59, 9.28, 53.78], [5.74, 10.99, 53.74], [5.74, 7.57, 53.75], [0.33, 6.48, 53.58], [4.23, 6.48, 51.59], [6.91, 9.29, 51.66], [1.79, 10.42, 51.75], [1.78, 8.16, 51.74], [0.53, 6.48, 49.62], [5.8, 10.95, 49.49], [5.78, 7.63, 49.49], [3.23, 9.29, 49.34], [7.19, 9.29, 47.44], [1.83, 10.95, 47.3], [1.81, 7.63, 47.3], [4.52, 6.48, 47.16], [0.29, 6.46, 45.12], [2.98, 9.28, 45.12], [5.75, 10.41, 45.12], [5.8, 8.15, 45.12], [4.52, 6.48, 43.09], [1.83, 10.95, 42.94], [1.81, 7.63, 42.94], [7.19, 9.29, 42.8], [3.22, 9.29, 40.9], [5.8, 10.95, 40.76], [5.78, 7.63, 40.76], [0.55, 6.48, 40.61], [4.26, 6.46, 38.58], [6.95, 9.28, 38.58], [1.78, 10.41, 38.58], [1.83, 8.15, 38.58], [0.55, 6.48, 36.54], [5.8, 10.95, 36.4], [5.78, 7.63, 36.4], [3.23, 9.29, 36.26], [7.2, 9.28, 34.4], [1.83, 10.95, 34.26], [1.82, 7.63, 34.24], [4.51, 6.46, 34.08], [0.22, 6.47, 32.15], [3.04, 9.28, 32.14], [5.79, 10.41, 32.07], [5.77, 8.16, 32.04], [4.5, 6.68, 29.86], [1.86, 10.91, 30.09], [1.77, 7.62, 30.02], [7.27, 9.34, 29.82], [3.59, 14.9, 53.78], [5.74, 16.61, 53.74], [5.74, 13.19, 53.75], [0.33, 12.1, 53.58], [4.23, 12.1, 51.59], [6.91, 14.91, 51.66], [1.79, 16.04, 51.75], [1.78, 13.78, 51.74], [0.53, 12.1, 49.62], [5.8, 16.57, 49.49], [5.78, 13.25, 49.49], [3.23, 14.91, 49.34], [7.19, 14.91, 47.44], [1.83, 16.57, 47.3], [1.81, 13.25, 47.3], [4.52, 12.1, 47.16], [0.29, 12.08, 45.12], [2.98, 14.9, 45.12], [5.75, 16.03, 45.12], [5.8, 13.77, 45.12], [4.52, 12.1, 43.09], [1.83, 16.57, 42.94], [1.81, 13.25, 42.94], [7.19, 14.91, 42.8], [3.22, 14.91, 40.9], [5.8, 16.57, 40.76], [5.78, 13.25, 40.76], [0.55, 12.1, 40.61], [4.26, 12.08, 38.58], [6.95, 14.9, 38.58], [1.78, 16.03, 38.58], [1.83, 13.77, 38.58], [0.55, 12.1, 36.54], [5.8, 16.57, 36.4], [5.78, 13.25, 36.4], [3.23, 14.91, 36.26], [7.2, 14.91, 34.37], [1.82, 16.57, 34.22], [1.83, 13.26, 34.22], [4.51, 12.11, 34.09], [0.25, 12.05, 32.16], [3.03, 14.95, 32.05], [5.78, 16.01, 32.05], [5.78, 13.75, 32.05], [4.57, 11.98, 29.97], [1.72, 16.68, 29.82], [1.96, 13.17, 30.04], [7.39, 14.74, 29.9]], "relaxed_positions_A": [[4.01, 7.87, 6.98], [7.91, 3.66, 6.98], [3.62, 4.26, 6.7], [0.33, 0.03, 6.7], [5.49, 1.66, 9.3], [6.42, 5.88, 9.3], [3.96, 4.21, 9.62], [0.01, 16.85, 9.62], [2.47, 6.78, 10.09], [1.5, 2.57, 10.09], [3.79, 0.58, 12.65], [0.18, 4.8, 12.65], [4.48, 4.18, 12.65], [7.43, 8.4, 12.65], [1.51, 2.56, 15.18], [2.46, 6.78, 15.18], [0.0, 0.0, 15.59], [3.97, 4.21, 15.59], [6.43, 5.87, 16.0], [5.48, 1.65, 16.0], [4.15, 7.85, 18.53], [7.76, 3.63, 18.53], [3.46, 4.25, 18.53], [0.51, 0.03, 18.53], [5.48, 1.65, 21.06], [6.43, 5.87, 21.06], [3.97, 4.21, 21.47], [0.0, 0.0, 21.47], [2.46, 6.78, 21.88], [1.51, 2.56, 21.88], [3.86, 0.61, 24.17], [0.09, 5.08, 24.25], [4.61, 4.09, 24.3], [7.84, 8.72, 24.62], [1.45, 2.41, 26.05], [2.96, 6.41, 26.47], [0.26, 0.11, 27.22], [3.02, 3.72, 28.15], [6.69, 6.15, 28.12], [5.9, 2.21, 27.85], [4.01, 16.3, 6.98], [7.91, 12.09, 6.98], [3.62, 12.69, 6.7], [0.33, 8.46, 6.7], [5.49, 10.09, 9.3], [6.42, 14.31, 9.3], [3.96, 12.64, 9.62], [0.01, 8.42, 9.62], [2.47, 15.21, 10.09], [1.5, 11.0, 10.09], [3.79, 9.01, 12.65], [0.18, 13.23, 12.65], [4.48, 12.61, 12.65], [7.43, 16.83, 12.65], [1.51, 10.99, 15.18], [2.46, 15.2, 15.18], [0.0, 8.43, 15.59], [3.97, 12.64, 15.59], [6.43, 14.3, 16.0], [5.48, 10.08, 16.0], [4.15, 16.28, 18.53], [7.76, 12.06, 18.53], [3.46, 12.67, 18.53], [0.51, 8.46, 18.53], [5.48, 10.08, 21.06], [6.43, 14.3, 21.06], [3.97, 12.64, 21.47], [0.0, 8.43, 21.47], [2.46, 15.2, 21.88], [1.51, 10.99, 21.88], [4.23, 8.81, 24.15], [7.66, 12.95, 24.14], [4.14, 12.33, 24.52], [7.18, 16.57, 24.34], [6.89, 12.15, 28.1], [2.04, 14.99, 26.14], [1.84, 8.69, 27.5], [1.87, 12.37, 27.51], [5.28, 15.4, 28.13], [4.8, 9.36, 28.24], [3.59, 3.66, 53.79], [5.75, 5.36, 53.75], [5.75, 1.95, 53.76], [0.33, 0.85, 53.59], [4.23, 0.85, 51.6], [6.92, 3.66, 51.67], [1.79, 4.79, 51.76], [1.79, 2.53, 51.75], [0.54, 0.85, 49.62], [5.8, 5.32, 49.49], [5.78, 2.0, 49.49], [3.23, 3.66, 49.35], [7.2, 3.66, 47.45], [1.83, 5.32, 47.31], [1.81, 2.0, 47.31], [4.53, 0.85, 47.16], [0.3, 0.84, 45.13], [2.99, 3.66, 45.13], [5.76, 4.78, 45.13], [5.81, 2.53, 45.13], [4.52, 0.86, 43.09], [1.83, 5.32, 42.95], [1.81, 2.0, 42.95], [7.2, 3.66, 42.81], [3.23, 3.66, 40.91], [5.8, 5.32, 40.77], [5.78, 2.0, 40.76], [0.56, 0.85, 40.62], [4.27, 0.84, 38.59], [6.96, 3.66, 38.59], [1.79, 4.78, 38.59], [1.84, 2.53, 38.59], [0.56, 0.86, 36.55], [5.8, 5.32, 36.41], [5.78, 2.0, 36.41], [3.23, 3.66, 36.26], [7.18, 3.65, 34.34], [1.82, 5.32, 34.26], [1.82, 2.0, 34.25], [4.54, 0.86, 34.06], [0.25, 0.88, 32.08], [3.03, 3.67, 32.11], [5.76, 4.8, 31.98], [5.78, 2.53, 31.98], [4.5, 0.72, 29.88], [1.86, 5.4, 30.07], [1.79, 2.05, 30.01], [7.36, 3.8, 29.71], [3.59, 9.27, 53.79], [5.75, 10.98, 53.75], [5.75, 7.57, 53.76], [0.33, 6.47, 53.59], [4.23, 6.47, 51.6], [6.92, 9.28, 51.67], [1.79, 10.41, 51.76], [1.79, 8.15, 51.75], [0.54, 6.47, 49.62], [5.8, 10.94, 49.49], [5.78, 7.62, 49.49], [3.23, 9.28, 49.35], [7.2, 9.28, 47.45], [1.83, 10.94, 47.31], [1.81, 7.62, 47.31], [4.53, 6.47, 47.16], [0.3, 6.46, 45.13], [2.99, 9.28, 45.13], [5.76, 10.4, 45.13], [5.81, 8.15, 45.13], [4.52, 6.47, 43.09], [1.83, 10.94, 42.95], [1.81, 7.62, 42.95], [7.2, 9.28, 42.81], [3.23, 9.28, 40.91], [5.8, 10.94, 40.77], [5.78, 7.62, 40.76], [0.56, 6.47, 40.62], [4.27, 6.46, 38.59], [6.96, 9.28, 38.59], [1.79, 10.4, 38.59], [1.84, 8.15, 38.59], [0.56, 6.47, 36.55], [5.8, 10.94, 36.41], [5.78, 7.62, 36.41], [3.23, 9.28, 36.26], [7.21, 9.27, 34.39], [1.84, 10.95, 34.26], [1.82, 7.61, 34.24], [4.53, 6.46, 34.07], [0.22, 6.46, 32.14], [3.04, 9.26, 32.11], [5.81, 10.4, 32.07], [5.78, 8.15, 32.03], [4.5, 6.67, 29.8], [1.88, 10.9, 30.09], [1.76, 7.6, 29.99], [7.27, 9.32, 29.78], [3.59, 14.89, 53.79], [5.75, 16.6, 53.75], [5.75, 13.19, 53.76], [0.33, 12.09, 53.59], [4.23, 12.09, 51.6], [6.92, 14.9, 51.67], [1.79, 16.03, 51.76], [1.79, 13.77, 51.75], [0.54, 12.09, 49.62], [5.8, 16.56, 49.49], [5.78, 13.24, 49.49], [3.23, 14.9, 49.35], [7.2, 14.9, 47.45], [1.83, 16.56, 47.31], [1.81, 13.24, 47.31], [4.53, 12.09, 47.16], [0.3, 12.07, 45.13], [2.99, 14.9, 45.13], [5.76, 16.02, 45.13], [5.81, 13.77, 45.13], [4.52, 12.09, 43.09], [1.83, 16.56, 42.95], [1.81, 13.24, 42.95], [7.2, 14.9, 42.81], [3.23, 14.9, 40.91], [5.8, 16.56, 40.77], [5.78, 13.24, 40.76], [0.56, 12.09, 40.62], [4.27, 12.07, 38.59], [6.96, 14.9, 38.59], [1.79, 16.02, 38.59], [1.84, 13.77, 38.59], [0.56, 12.09, 36.55], [5.8, 16.56, 36.41], [5.78, 13.24, 36.41], [3.23, 14.9, 36.26], [7.21, 14.91, 34.37], [1.83, 16.56, 34.22], [1.84, 13.24, 34.22], [4.53, 12.1, 34.08], [0.28, 12.05, 32.14], [3.03, 14.94, 32.03], [5.8, 16.0, 32.04], [5.81, 13.75, 32.03], [4.6, 11.97, 29.96], [1.72, 16.67, 29.82], [1.99, 13.16, 30.02], [7.4, 14.74, 29.85]], "largest_force_eV_per_A": 0.041}, "notes_on_the_results": {"warnings": ["Alone, the slab of CsPbBr₃ carries a field, by which its bare levels were moved 0.14 eV.", "Alone, the slab of CaP has states deep in its gap, as a face that isn't fully reconstructed does. Its bare levels, the dipole and the work may therefore be far from a real surface's, and so may the line-up where the crystals hardly bond.", "The joined cell has next to no gap in r²SCAN, so the offsets depend on how the states there are filled.", "The joined cell has rearranged, moving an atom of Br in CsPbBr₃ by 3.0 Å, and another search could end elsewhere.", "The crystals have begun to react or mix, and the values include that. These atoms have lost at least half of their shortest bonds to their own crystal, and are bonded to the other: 4 Br of CsPbBr₃ (from Pb to Ca).", "The calculated cell of CsPbBr₃ differs in shape from its measured one by over 5%, so the fit and the strains may not be the real crystal's.", "The comparison with measurements had no search of the whole zone, and took every spin–orbit shift from r²SCAN, so it doesn't test how the edges of CsPbBr₃ are found here."], "why_null": "Values of other_endings that aren't known to be sound are left out."}, "run_times": ["structure search with the learned potential PET-MAD and D3 (224 atoms): 436 s on 16 vCPUs (Intel Xeon).", "r²SCAN+rVV10 potentials and edges of a bulk crystal in our DFT code, 2 runs (12 to 20 atoms): 6 to 8 s each on 16 vCPUs (AMD EPYC).", "HSE06 band edges of a bulk crystal in our DFT code (20 atoms): 24 s on 60 vCPUs (AMD EPYC).", "HSE06 band edges of a bulk crystal in our DFT code (12 atoms): 13 s on 16 vCPUs (AMD EPYC).", "r²SCAN+rVV10 relaxation of a slab in our DFT code, 5 runs (80 to 224 atoms): 38 to 1,103 s each on 16 vCPUs (AMD EPYC, Intel Xeon).", "r²SCAN+rVV10 single point of a slab in our DFT code, 2 runs (224 atoms): 375 to 494 s each on 60 vCPUs (Intel Xeon).", "r²SCAN+rVV10 single point of a slab in our DFT code, 3 runs (80 to 144 atoms): 58 to 222 s each on 16 vCPUs (AMD EPYC, Intel Xeon).", "HSE06 band edges of CsPbBr₃, at listed points and over the zone, in our DFT code (20 atoms): 19 s on 16 vCPUs (AMD EPYC).", "HSE06 band edges of CsPbBr₃ over the zone, without and with spin–orbit coupling, each started from r²SCAN, in our DFT code (20 atoms): 194 s on 16 vCPUs (Intel Xeon).", "HSE06 band edges of CaP, at listed points and over the zone, in our DFT code (12 atoms): 17 s on 16 vCPUs (AMD EPYC)."]}